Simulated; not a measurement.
{"formula": "FrCoAlF6", "space_group": "Imma", "property": "Bader charges", "method": {"name": "r²SCAN+U (U = 2.3 eV on Co), with Bader's analysis of the density", "program": "our DFT code", "known_error": "In our tests on over 100 crystals, our DFT code's and VASP's mean charges of an element differed by 0.01 e in the median, and by about 0.3 e at most, in perchlorates, where our DFT code's match a calculation with all the electrons."}, "notes": ["Sites are numbered by element in the order of the structure's list, and are given only where an element's atoms differ by 0.05 e or more.", "A Bader charge is not an oxidation state: in a salt it's usually smaller, and in an alloy it also counts how the atoms share the space.", "Our own script averages the atoms' charges, and gives any maximum of the density on a bond between two like atoms of a non-metal or metalloid to those atoms.", "The values leave out spin–orbit coupling.", "The remaining notes are on the crystal's structure and ground state.", "Nearly all the compounds of Fr from which the hull is built are copies of like elements' compounds, so a missing competing phase is likelier than usual.", "In our tests on five chlorides and bromides, the gap in r²SCAN with a U was up to 1.5 eV too narrow. We have tested no fluoride, whose gap may be several eV too narrow.", "r²SCAN+U can choose the wrong magnetic order, or give one to a crystal that really has none."], "structure": {"cell": {"a": 7.102, "b": 7.363, "c": 10.155}, "sites": [["Fr", "4e", 0, 0.25, 0.6182], ["Co", "4a", 0, 0, 0], ["Al", "4c", 0.25, 0.25, 0.25], ["F", "4e", 0, 0.25, 0.294], ["F", "4e", 0, 0.25, 0.9213], ["F", "16j", 0.2108, 0.0769, 0.1284]], "relaxed_in": "r²SCAN+U (U = 2.3 eV on Co)", "starting_structure": "a guess, made by putting other elements into another crystal's structure, with its cell estimated from like compounds, by learned potentials and a fit to DFT's volumes"}, "values": {"mean_charges_e": {"Fr": 0.96, "Co": 1.57, "Al": 2.64, "F": -0.86}, "charges_of_unlike_sites_e": {"F1": -0.9, "F2": -0.8, "F3": -0.87}, "mean_basin_volumes_Å3": {"Fr": 38.5, "Co": 9.1, "Al": 3.0, "F": 13.7}}, "ground_state": {"method": "r²SCAN+U", "program": "our DFT code", "energy_above_hull_meV_per_atom": 0, "magnetic_order": "antiferromagnetic"}, "run_times": {"this_property": ["Our DFT code, r²SCAN+U single point with Bader charges (18 atoms, 144 k-points, spin-polarised): 85 s on 16 vCPUs (Intel Xeon)."]}}